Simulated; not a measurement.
{"formula": "ScSnH", "space_group": "P-6m2", "property": "Bader charges", "method": {"name": "r²SCAN, with Bader's analysis of the density", "program": "our DFT code", "known_error": "In our tests on over 100 crystals, our DFT code's and VASP's mean charges of an element differed by 0.01 e in the median, and by about 0.3 e at most, in perchlorates, where our DFT code's match a calculation with all the electrons."}, "notes": ["A Bader charge is not an oxidation state: in a salt it's usually smaller, and in an alloy it also counts how the atoms share the space.", "Our own script averages the atoms' charges, and gives any maximum of the density on a bond between two like atoms of a non-metal or metalloid to those atoms.", "Electrons between the atoms, as in an electride, count as an atom's unless the density has a maximum there.", "The values leave out spin–orbit coupling."], "values": {"mean_charges_e": {"Sc": 1.56, "Sn": -0.83, "H": -0.73}, "mean_basin_volumes_Å3": {"Sc": 11.3, "Sn": 30.2, "H": 7.3}}, "structure": {"cell": {"a": 3.395, "c": 4.894}, "sites": [["Sc", "1a", 0, 0, 0], ["Sn", "1d", "1/3", "2/3", 0.5], ["H", "1e", "2/3", "1/3", 0]], "relaxed_in": "r²SCAN", "starting_structure": "a calculated one from the Alexandria database"}, "ground_state": {"method": "r²SCAN", "program": "our DFT code", "energy_above_hull_meV_per_atom": 0, "magnetic_order": "none"}, "run_times": {"this_property": ["Our DFT code, r²SCAN single point with Bader charges (3 atoms, 5,600 k-points): 7 s on 4 vCPUs (AMD EPYC)."]}}